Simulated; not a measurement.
{"material": "amorphous SiO₂/largely crystalline HfO₂ with an oxide layer of 75% Ce and 25% Nb", "family": "dipole layers between amorphous silica and largely crystalline hafnia", "design": {"dopant": "Nb", "codopant": "Ce", "share": 75}, "added_cations_1e14_per_cm2": {"Ce": 5.44, "Nb": 1.81}, "method": "Learned potentials made this structure. NEP89 quenched the two films, and PET-MAD relaxed them, and then, with every mass set to 25 u, melted the middle of the stack at 5000 K, held it at 3200 K for 4.5 ps, cooled it to 1400 K in 9 ps and then to 100 K, and relaxed it. r²SCAN at 500 eV (PAW, Γ point, dipole correction) then relaxed it for up to 12 steps, towards 0.12 eV/Å. Atoms tagged 0 stayed where the potentials put them, and those tagged 2 moved as one body. The undoped stacks' and crystalline oxides' values were calculated beforehand in the DFT code, with the same PAW files. A threshold shift is the vacuum step of a blank, which is the same stack with a layer of HfO₂, less this stack's.", "check_against_measurements": "This method missed its check: for six elements, differences between mean shifts were 0.32 V off, where 0.25 was allowed and predicting no change gives 0.44. That supports a large change's direction, and not its size. The other quantities are unchecked. No measured shift was compared for Ce. No measured shift was compared for Nb.", "limits": "There is no silicon channel, gate metal or fixed charge, and the layer was put at the interface by hand. The potentials have no explicit long-range electrostatics. PET-MAD's energies favour large dipoles more than r²SCAN's do, so it probably exaggerates differences between layers. The slab's free faces can set its gap. The melt's height is fixed by an assumed volume for each oxide, which the added thickness mostly repeats.", "note": "This is one small glass. Its step scatters from glass to glass by 0.6 to 1.2 V, depending on the layer, so only the mean of many is a prediction. A state's shares are as the DFT code divides it among the atoms, and another division would give other shares.", "zero_of_the_shifts": "The blank only adds HfO₂ to HfO₂, which should shift nothing, yet its vacuum step lies 0.26 ± 0.05 V from that of the stack with no layer, for an unknown cause. So the zero of these shifts is unsure by about that much, and those from the blank were mostly more negative than the measured ones.", "threshold_shift_of_all_cells_V": {"mean": -0.548, "standard_error": 0.058, "cells": 121, "mean_from_the_stack_with_no_layer": -0.285}, "r2SCAN": {"vacuum_step_hafnia_less_silica_eV": -2.345, "slab_gap_eV": 1.044, "highest_filled_state_shares": {"O": 0.91, "Si": 0.02, "Hf": 0.0, "Ce": 0.07, "Nb": 0.0}, "lowest_empty_state_shares": {"O": 0.05, "Si": 0.0, "Hf": 0.0, "Ce": 0.95, "Nb": 0.0}, "threshold_shift_V": 0.665, "largest_force_left_eV_per_angstrom": 0.271, "dopants": {"Ce": {"effective_coordination_number": 4.53, "oxygen_bond_angstrom": 2.218, "share_of_its_oxygens_on_Si": 0.41, "share_of_its_oxygens_on_Hf": 0.5}, "Nb": {"effective_coordination_number": 5.61, "oxygen_bond_angstrom": 1.964, "share_of_its_oxygens_on_Si": 0.1, "share_of_its_oxygens_on_Hf": 0.8}}, "Si_O_Si_bridges": 43, "oxygens_on_one_Si": 10, "O_O_bonds": 0}, "structure_from_the_learned_potentials": {"cell_angstrom": [10.5, 10.5, 30.0], "elements": "O O Si O O Si O Si Si O O O Si O O O O O O O O O O Si O O O O O Si Si O Si Si O O O O Si O O O O Si Si O Si Si Si O O Si Si O Si O O O Si O O O Si O Si O O Si O O O Si O O Hf O O O Hf O Hf O O O O O O Hf O O Hf O O O O O Hf O Hf O Hf O Hf O Hf Hf O Hf Hf Hf O Hf O O Hf O O Hf O Hf O Hf O O O O O O O O Hf Hf O Hf O O O O Hf O Hf O O O O O O O Ce O Ce Nb O O O Ce O O O Nb O Ce O Ce Ce O O O O", "tags": "1011100100000111101111000110011001011110001000101000001011010010000110101212212112111221121111211222112222122221212121221122122111121112222112121111111111111111111111111", "positions_angstrom": [[6.153, 10.307, 12.948], [4.267, 9.809, 8.967], [1.441, 1.193, 11.634], [1.51, 8.584, 15.806], [0.035, 1.7, 11.064], [1.011, 0.326, 6.919], [6.202, 9.382, 7.046], [7.76, 10.22, 12.642], [4.406, 6.244, 7.388], [1.91, 1.123, 5.818], [3.037, 5.492, 7.779], [6.726, 3.792, 5.358], [10.164, 8.204, 6.807], [1.256, 6.54, 9.904], [8.732, 10.053, 13.947], [1.334, 10.248, 12.463], [8.65, 3.571, 11.654], [7.624, 4.59, 7.777], [2.337, 8.893, 10.49], [8.434, 9.459, 18.922], [2.0, 2.242, 12.734], [2.52, 0.943, 10.431], [8.337, 10.475, 8.037], [10.288, 6.881, 9.348], [7.386, 8.302, 9.085], [1.881, 4.024, 9.559], [7.907, 8.964, 11.638], [5.408, 3.419, 7.64], [9.9, 5.67, 8.342], [2.226, 8.901, 12.112], [4.724, 9.969, 13.579], [10.489, 1.35, 7.625], [3.357, 1.663, 6.345], [1.865, 5.249, 10.629], [8.288, 2.269, 6.705], [0.967, 5.094, 12.003], [3.379, 5.58, 11.152], [9.718, 7.57, 16.895], [7.793, 7.783, 10.573], [9.252, 4.658, 5.855], [2.946, 2.609, 7.626], [0.332, 9.541, 6.194], [3.738, 9.006, 12.709], [2.288, 4.052, 7.954], [7.985, 3.82, 6.386], [8.599, 2.178, 9.341], [8.961, 2.148, 10.954], [4.647, 9.438, 7.426], [2.758, 10.116, 9.506], [0.233, 6.815, 6.172], [1.908, 10.267, 8.144], [6.268, 4.406, 8.63], [8.918, 1.454, 7.943], [4.84, 5.424, 6.022], [2.627, 1.763, 14.157], [10.433, 8.205, 8.421], [1.439, 7.624, 12.712], [6.354, 3.939, 10.151], [7.622, 9.087, 7.7], [9.283, 7.115, 10.546], [4.16, 0.255, 6.572], [5.475, 5.844, 8.597], [1.291, 6.086, 13.268], [4.175, 7.852, 7.178], [10.364, 5.351, 6.81], [8.543, 8.26, 6.647], [1.026, 4.237, 6.953], [4.014, 5.393, 12.63], [2.81, 5.637, 13.75], [4.233, 2.712, 5.428], [8.105, 1.037, 11.761], [5.255, 3.833, 6.044], [5.629, 4.159, 20.941], [6.683, 0.764, 24.581], [7.035, 2.374, 20.56], [6.686, 4.263, 24.591], [1.432, 0.762, 24.582], [8.154, 0.691, 20.778], [2.727, 9.504, 24.213], [9.915, 0.592, 17.056], [7.206, 5.919, 20.52], [9.453, 2.512, 22.822], [5.507, 0.766, 20.99], [0.425, 2.466, 18.842], [3.317, 6.035, 18.978], [9.124, 7.764, 24.634], [6.731, 6.01, 22.63], [4.477, 4.35, 19.248], [2.905, 4.268, 20.696], [6.728, 9.514, 22.624], [1.792, 6.035, 20.497], [3.86, 0.795, 13.859], [2.866, 0.874, 20.756], [5.804, 6.026, 19.154], [6.732, 2.52, 22.628], [5.246, 4.013, 17.32], [9.423, 4.011, 18.82], [1.48, 6.008, 22.63], [2.73, 2.508, 24.215], [6.684, 7.765, 24.583], [7.068, 9.468, 20.507], [8.149, 4.082, 20.527], [7.979, 9.51, 24.208], [4.2, 9.506, 22.822], [0.066, 0.762, 23.108], [7.98, 2.51, 24.212], [3.124, 2.548, 18.867], [7.98, 6.011, 24.215], [2.728, 6.006, 24.217], [0.065, 7.761, 23.109], [3.873, 7.758, 24.64], [4.441, 7.718, 19.334], [3.878, 4.256, 24.642], [3.293, 9.55, 19.21], [5.314, 7.758, 23.112], [0.323, 7.765, 20.978], [4.202, 6.008, 22.829], [9.645, 0.595, 19.144], [1.431, 7.758, 24.585], [0.068, 4.261, 23.112], [2.886, 7.731, 20.799], [1.736, 9.462, 20.558], [9.124, 0.758, 24.633], [9.451, 9.512, 22.816], [5.693, 2.268, 19.011], [3.872, 0.753, 24.635], [1.482, 2.518, 22.628], [6.806, 0.474, 16.766], [0.343, 4.314, 20.752], [0.348, 0.789, 20.907], [6.738, 2.522, 17.155], [5.319, 4.26, 23.116], [0.839, 6.592, 18.796], [1.672, 2.632, 20.492], [8.112, 4.016, 17.137], [4.204, 2.51, 22.828], [1.478, 9.509, 22.626], [9.128, 4.259, 24.635], [5.314, 0.758, 23.11], [5.633, 7.882, 20.976], [9.648, 7.784, 19.146], [1.435, 4.26, 24.59], [6.87, 6.58, 11.078], [9.452, 6.011, 22.826], [0.488, 9.477, 19.002], [8.159, 7.716, 20.678], [6.213, 2.863, 15.256], [0.141, 4.55, 17.113], [1.779, 3.026, 16.845], [8.698, 5.95, 18.947], [1.51, 6.721, 16.699], [5.317, 9.827, 16.832], [4.111, 0.64, 17.34], [7.469, 5.339, 14.527], [5.024, 9.344, 15.043], [8.848, 5.726, 15.878], [4.713, 3.918, 12.865], [8.292, 2.216, 18.785], [2.736, 4.89, 16.614], [4.226, 0.768, 19.41], [5.715, 9.785, 18.994], [4.95, 4.434, 15.178], [5.263, 6.221, 13.203], [6.907, 4.758, 12.073], [10.349, 9.944, 15.48], [0.331, 6.0, 14.561], [1.431, 1.278, 15.178], [3.204, 2.98, 15.065], [4.794, 8.057, 17.359]]}, "structure_after_r2SCAN": {"cell_angstrom": [10.5, 10.5, 30.0], "elements": "O O Si O O Si O Si Si O O O Si O O O O O O O O O O Si O O O O O Si Si O Si Si O O O O Si O O O O Si Si O Si Si Si O O Si Si O Si O O O Si O O O Si O Si O O Si O O O Si O O Hf O O O Hf O Hf O O O O O O Hf O O Hf O O O O O Hf O Hf O Hf O Hf O Hf Hf O Hf Hf Hf O Hf O O Hf O O Hf O Hf O Hf O O O O O O O O Hf Hf O Hf O O O O Hf O Hf O O O O O O O Ce O Ce Nb O O O Ce O O O Nb O Ce O Ce Ce O O O O", "tags": "1011100100000111101111000110011001011110001000101000001011010010000110101212212112111221121111211222112222122221212121221122122111121112222112121111111111111111111111111", "positions_angstrom": [[6.193, 10.258, 12.732], [4.267, 9.809, 8.967], [1.437, 1.164, 11.556], [1.578, 8.417, 15.823], [0.05, 1.646, 10.95], [1.011, 0.326, 6.919], [6.202, 9.382, 7.046], [7.816, 10.242, 12.555], [4.406, 6.244, 7.388], [1.91, 1.123, 5.818], [3.037, 5.492, 7.779], [6.726, 3.792, 5.358], [10.164, 8.204, 6.807], [1.254, 6.543, 9.9], [8.739, 10.025, 13.891], [1.323, 10.228, 12.398], [8.767, 3.62, 11.595], [7.624, 4.59, 7.777], [2.269, 8.867, 10.399], [8.391, 9.596, 18.651], [1.931, 2.222, 12.673], [2.578, 0.924, 10.422], [8.337, 10.475, 8.037], [10.288, 6.881, 9.348], [7.386, 8.302, 9.085], [1.942, 4.029, 9.575], [8.085, 9.04, 11.528], [5.408, 3.419, 7.64], [9.9, 5.67, 8.342], [2.203, 8.892, 12.01], [4.757, 9.954, 13.348], [10.489, 1.35, 7.625], [3.357, 1.663, 6.345], [1.908, 5.275, 10.609], [8.288, 2.269, 6.705], [1.021, 5.077, 11.986], [3.392, 5.723, 11.16], [9.499, 7.852, 16.622], [7.809, 7.796, 10.563], [9.252, 4.658, 5.855], [2.946, 2.609, 7.626], [0.332, 9.541, 6.194], [3.737, 8.982, 12.544], [2.288, 4.052, 7.954], [7.985, 3.82, 6.386], [8.599, 2.178, 9.341], [9.007, 2.175, 10.92], [4.647, 9.438, 7.426], [2.763, 10.107, 9.479], [0.233, 6.815, 6.172], [1.908, 10.267, 8.144], [6.268, 4.406, 8.63], [8.918, 1.454, 7.943], [4.84, 5.424, 6.022], [2.656, 1.684, 14.016], [10.433, 8.205, 8.421], [1.414, 7.642, 12.661], [6.398, 3.953, 10.152], [7.622, 9.087, 7.7], [9.25, 7.029, 10.538], [4.16, 0.255, 6.572], [5.475, 5.844, 8.597], [1.309, 6.108, 13.21], [4.175, 7.852, 7.178], [10.364, 5.351, 6.81], [8.543, 8.26, 6.647], [1.026, 4.237, 6.953], [4.039, 5.475, 12.619], [2.814, 5.696, 13.759], [4.233, 2.712, 5.428], [8.146, 1.134, 11.808], [5.255, 3.833, 6.044], [5.533, 4.225, 20.495], [6.621, 0.868, 24.26], [6.961, 2.5, 20.235], [6.624, 4.367, 24.27], [1.369, 0.866, 24.261], [8.094, 0.806, 20.504], [2.665, 9.608, 23.892], [9.953, 0.804, 16.82], [7.102, 6.007, 20.172], [9.391, 2.616, 22.501], [5.456, 0.855, 20.693], [0.477, 2.535, 18.616], [3.198, 6.308, 18.604], [9.062, 7.868, 24.313], [6.669, 6.114, 22.309], [4.352, 4.582, 18.725], [2.834, 4.436, 20.25], [6.666, 9.618, 22.303], [1.712, 6.197, 20.189], [3.931, 0.815, 13.609], [2.836, 0.967, 20.486], [5.685, 6.192, 18.818], [6.67, 2.624, 22.307], [5.598, 4.069, 17.136], [9.48, 4.135, 18.603], [1.417, 6.112, 22.309], [2.668, 2.612, 23.894], [6.621, 7.869, 24.262], [7.037, 9.571, 20.225], [8.103, 4.222, 20.235], [7.917, 9.614, 23.887], [4.137, 9.61, 22.501], [0.003, 0.866, 22.787], [7.918, 2.614, 23.891], [3.185, 2.559, 18.6], [7.918, 6.114, 23.894], [2.666, 6.109, 23.896], [0.003, 7.864, 22.788], [3.811, 7.862, 24.319], [4.399, 7.923, 19.058], [3.816, 4.36, 24.321], [3.208, 9.686, 18.868], [5.252, 7.862, 22.791], [0.262, 7.873, 20.649], [4.14, 6.112, 22.508], [9.61, 0.704, 18.906], [1.369, 7.861, 24.264], [0.006, 4.365, 22.791], [2.837, 7.872, 20.516], [1.679, 9.592, 20.241], [9.062, 0.862, 24.312], [9.389, 9.616, 22.495], [5.79, 2.098, 18.614], [3.81, 0.856, 24.314], [1.42, 2.622, 22.307], [6.89, 0.447, 16.513], [0.291, 4.417, 20.463], [0.308, 0.859, 20.617], [6.936, 2.498, 16.856], [5.257, 4.364, 22.795], [0.715, 6.633, 18.487], [1.717, 2.733, 20.23], [8.374, 3.968, 16.755], [4.142, 2.614, 22.507], [1.416, 9.613, 22.305], [9.065, 4.363, 24.314], [5.251, 0.862, 22.789], [5.601, 7.971, 20.689], [9.564, 7.887, 18.803], [1.373, 4.364, 24.269], [6.819, 6.695, 11.163], [9.39, 6.115, 22.505], [0.439, 9.572, 18.668], [8.099, 7.783, 20.328], [6.312, 2.855, 14.995], [0.367, 4.581, 16.908], [1.76, 2.848, 16.68], [8.605, 6.026, 18.549], [1.795, 6.558, 16.562], [5.345, 9.868, 16.561], [4.127, 0.684, 17.008], [7.694, 5.375, 14.26], [5.052, 9.323, 14.798], [8.89, 5.842, 15.717], [4.672, 3.969, 12.752], [8.35, 2.364, 18.569], [3.07, 4.628, 16.781], [4.223, 0.856, 19.105], [5.661, 9.793, 18.725], [4.956, 4.362, 15.031], [5.258, 6.213, 13.357], [6.998, 4.777, 12.023], [10.315, 9.841, 15.463], [0.349, 6.04, 14.495], [1.564, 1.076, 15.082], [3.148, 2.948, 14.907], [4.766, 8.114, 17.067]]}, "run_times": ["melt and quench of 2 cells with the learned potential PET-MAD, 64 runs (169 atoms): 2,095 to 5,695 s each on 4 vCPUs (AMD EPYC, Intel Xeon).", "r²SCAN relaxation, 127 runs (169 atoms): 546 to 6,864 s each on 16 vCPUs (AMD EPYC, Intel Xeon).", "HSE06 single point, 4 runs (169 atoms): 672 to 1,962 s each on 16 vCPUs (AMD EPYC, Intel Xeon).", "r²SCAN relaxation, with no result as it passed its time limit: 21,604 s on 16 vCPUs (Intel Xeon)."]}